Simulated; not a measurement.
{"material": "amorphous Hf₇₃Si₂₇ oxide", "family": "amorphous high-κ oxides", "design": {"base": "Hf", "second": "Si", "second_percent": 27, "third": null, "third_percent": 0, "fourth": null, "fourth_percent": 0, "nitrogen": 0}, "nominal_atomic_percent": {"Hf": 24.33, "O": 66.67, "Si": 9.0}, "method": "One cell of this glass, which learned potentials quenched from the melt and DFT then relaxed. One cell's values scatter about the glass's. Springs kept the hot anions from pairing. So fast a quench leaves more disorder than a real glass has, and the composition may really crystallise or unmix. VASP then calculated the cells in r²SCAN+rVV10 at one k-point, without spin. A cell counts as relaxed if no force is over 0.15 eV/Å. A learned potential proposes how the ions follow a strain or a field, and directions in which it slides are pinned. That can leave one cell's modulus a fifth too high. The moduli are Voigt's averages, an upper bound. Neighbours are counted within 1.32 times the cation's usual distance to its three nearest anions, and their means are over the cations. The mean bond length averages each kind of bond's median. The formation energy is from the elements' crystals and molecules, whose runs had their own cutoff and k-meshes, with no correction. The electrons' responses are plain r²SCAN's. The spectrum is of independent electrons on a finer mesh, with the empty bands raised by HSE06's shift. Tauc's line is fitted where α is 30,000 to 200,000 per cm, and no gap is given where it ends well below the cells' lowest transitions. The index is at 633 nm, from ε∞ in a finite field, with that spectrum's dispersion.", "check_against_measurements": {"summary": "Against measurements on dense films and bulk glasses of oxides and oxynitrides, this method's mean error, and its root-mean-square error in a change, were: density 1% low and 5% (45 cases); Young's modulus 18% low and 21% (29 cases); index 1% high and 3% (34 cases); dielectric constant κ 3% low and 37% (76 cases); Tauc gap 13% low and 23% (31 cases, and 1 with no value). Over amorphous materials of all sorts, they were 1% high and 2% for 50 bond lengths, and 1% high and 13% for 53 coordination numbers. No formation energy or thermal conductivity was compared.", "properties": {"density": {"bar": "met", "least_change_taken_as_resolved": "12%"}, "Young's modulus": {"bar": "missed, with an error in a change of 21% (23% among films), against a bar of 11% and 64% for predicting no change", "least_change_taken_as_resolved": "26%"}, "refractive index": {"bar": "missed, with an error in a change of 4.1% among films, against a bar of 3.5% and 19% for predicting no change", "least_change_taken_as_resolved": "7%"}, "dielectric constant κ": {"bar": "missed, with an error in a change of 37% (45% among films), against a bar of 15% and 90% for predicting no change", "least_change_taken_as_resolved": "57%"}, "Tauc gap": {"bar": "missed, with an error in a change of 23%, against a bar of 9% and 39% for predicting no change", "least_change_taken_as_resolved": "26%"}, "mean bond length": {"bar": "missed, with an error in a change of 2.7% among films, against a bar of 2% and 22% for predicting no change", "least_change_taken_as_resolved": "4%"}, "mean coordination number": {"bar": "missed, with an error in a change of 13% (15% among films), against a bar of 10% and 69% for predicting no change", "least_change_taken_as_resolved": "17%"}}}, "atoms_in_the_cell": {"Hf": 24, "O": 66, "Si": 9}, "density_g_per_cm3": 7.879, "youngs_modulus_gpa": 122.321, "mean_coordination": 5.818, "mean_bond_length_angstrom": 2.019, "formation_energy_ev_per_atom": -3.504, "static_dielectric_constant": 15.677, "refractive_index": 1.984, "tauc_gap_ev": 5.639, "bulk_modulus_gpa": 107.8, "shear_modulus_gpa": 46.656, "electronic_dielectric_constant": 3.837, "hse06_gap_between_levels_at_gamma_ev": 5.526, "failures": [], "structure_from_the_learned_potential": {"cubic_cell_side_angstrom": 10.606, "positions_angstrom": {"Hf": [[6.014, 10.306, 8.231], [0.922, 9.373, 10.039], [6.816, 2.817, 9.047], [10.257, 0.968, 2.29], [7.159, 7.585, 7.323], [2.278, 0.435, 6.843], [2.531, 5.898, 4.113], [4.144, 5.153, 7.49], [2.408, 2.661, 3.763], [1.14, 3.977, 6.315], [4.173, 8.349, 6.35], [2.851, 0.549, 1.427], [8.453, 4.003, 2.224], [1.466, 9.227, 4.093], [8.327, 9.707, 4.435], [9.966, 9.753, 7.316], [6.774, 0.711, 1.246], [9.292, 6.447, 5.099], [8.334, 8.887, 10.464], [4.893, 0.169, 3.852], [3.777, 8.181, 9.486], [0.921, 6.466, 8.317], [0.895, 6.795, 1.407], [0.791, 3.559, 0.491]], "O": [[3.972, 9.933, 7.695], [7.457, 2.89, 5.417], [1.791, 7.418, 10.144], [10.073, 5.443, 9.417], [7.4, 4.682, 8.938], [7.75, 7.748, 3.908], [5.575, 8.281, 8.586], [10.379, 8.118, 8.45], [2.867, 7.685, 4.923], [8.928, 5.135, 3.74], [6.018, 6.022, 2.834], [1.253, 4.355, 4.224], [1.471, 9.88, 8.242], [8.661, 10.59, 1.357], [5.138, 1.324, 9.331], [4.274, 3.723, 9.306], [0.328, 5.987, 6.338], [7.979, 7.127, 9.355], [8.993, 8.449, 5.951], [7.942, 9.391, 8.123], [1.975, 4.713, 8.046], [1.401, 2.495, 2.045], [5.088, 1.65, 5.19], [6.13, 9.156, 6.164], [2.94, 9.811, 10.408], [2.921, 1.916, 7.996], [8.611, 2.156, 8.757], [4.938, 0.025, 1.688], [4.915, 4.594, 1.008], [8.837, 0.601, 5.739], [0.12, 1.111, 7.407], [5.478, 3.643, 7.045], [6.925, 2.449, 0.375], [2.339, 4.902, 0.339], [9.824, 10.548, 9.435], [0.852, 9.705, 5.875], [4.585, 7.902, 0.676], [8.029, 6.048, 6.461], [3.086, 4.972, 5.832], [1.535, 0.593, 3.406], [10.042, 9.778, 3.495], [7.28, 8.085, 1.372], [9.94, 3.211, 6.068], [3.875, 1.649, 2.945], [6.877, 0.14, 3.456], [2.885, 7.349, 7.692], [1.988, 2.196, 5.636], [5.22, 8.348, 3.181], [3.005, 6.718, 2.267], [9.626, 2.667, 1.206], [0.761, 7.26, 3.434], [10.189, 8.184, 0.674], [3.903, 4.366, 3.402], [6.783, 10.209, 10.183], [2.958, 2.068, 0.099], [6.594, 1.414, 7.323], [6.534, 3.514, 2.781], [5.299, 6.613, 6.658], [8.166, 5.264, 0.73], [0.033, 5.112, 1.576], [2.903, 9.242, 2.494], [3.396, 10.088, 5.163], [0.509, 2.478, 9.509], [0.882, 0.119, 0.923], [9.269, 2.175, 3.688], [4.215, 6.079, 9.436]], "Si": [[5.333, 4.557, 2.566], [3.964, 8.057, 2.113], [3.875, 4.881, 10.46], [6.65, 7.505, 2.732], [3.745, 2.133, 9.319], [10.06, 1.514, 8.836], [8.93, 2.22, 5.295], [6.099, 2.435, 6.139], [8.447, 5.593, 9.778]]}}, "structure_relaxed_by_dft": {"cubic_cell_side_angstrom": 10.563, "positions_angstrom": {"Hf": [[6.005, 10.285, 8.22], [0.926, 9.349, 10.019], [6.767, 2.827, 8.999], [10.211, 0.932, 2.324], [7.17, 7.543, 7.263], [2.277, 0.422, 6.804], [2.498, 5.861, 4.11], [4.117, 5.185, 7.465], [2.427, 2.649, 3.789], [1.129, 3.929, 6.34], [4.208, 8.328, 6.305], [2.824, 0.569, 1.431], [8.461, 3.958, 2.184], [1.448, 9.158, 4.078], [8.219, 9.651, 4.48], [9.929, 9.704, 7.295], [6.746, 0.724, 1.251], [9.273, 6.406, 5.055], [8.319, 8.87, 10.425], [4.871, 0.16, 3.829], [3.758, 8.169, 9.434], [0.926, 6.464, 8.27], [0.906, 6.711, 1.371], [0.844, 3.486, 0.493]], "O": [[3.98, 9.93, 7.636], [7.387, 2.877, 5.377], [1.812, 7.4, 10.086], [10.041, 5.468, 9.378], [7.392, 4.668, 8.878], [7.74, 7.687, 3.895], [5.533, 8.26, 8.456], [10.324, 8.101, 8.46], [2.876, 7.637, 4.905], [8.891, 5.092, 3.713], [5.997, 5.978, 2.846], [1.235, 4.302, 4.242], [1.504, 9.814, 8.221], [8.621, 10.53, 1.347], [5.095, 1.337, 9.345], [4.249, 3.736, 9.277], [0.355, 5.964, 6.309], [7.933, 7.117, 9.299], [8.934, 8.381, 5.97], [7.909, 9.382, 8.097], [1.976, 4.715, 8.056], [1.427, 2.453, 2.08], [4.981, 1.689, 5.154], [6.158, 9.148, 6.034], [2.942, 9.802, 10.376], [2.904, 1.93, 7.944], [8.526, 2.085, 8.658], [4.919, 0.014, 1.678], [4.895, 4.56, 1.022], [8.778, 0.605, 5.739], [0.148, 1.088, 7.368], [5.432, 3.667, 7.017], [6.943, 2.463, 0.366], [2.323, 4.927, 0.363], [9.804, 10.523, 9.405], [0.853, 9.619, 5.865], [4.585, 7.89, 0.658], [8.028, 5.984, 6.434], [3.054, 4.928, 5.827], [1.52, 0.558, 3.417], [9.955, 9.721, 3.533], [7.268, 8.033, 1.362], [9.866, 3.204, 6.086], [3.872, 1.643, 2.906], [6.852, 0.171, 3.44], [2.913, 7.3, 7.633], [1.951, 2.162, 5.632], [5.213, 8.315, 3.172], [3.003, 6.689, 2.262], [9.63, 2.605, 1.178], [0.747, 7.178, 3.422], [10.17, 8.134, 0.674], [3.897, 4.335, 3.417], [6.736, 10.155, 10.16], [2.853, 2.114, 0.079], [6.488, 1.421, 7.275], [6.529, 3.458, 2.767], [5.32, 6.586, 6.588], [8.133, 5.257, 0.726], [0.039, 5.025, 1.573], [2.879, 9.206, 2.475], [3.373, 10.033, 5.128], [0.455, 2.574, 9.382], [0.868, 0.151, 0.922], [9.23, 2.179, 3.677], [4.224, 6.09, 9.417]], "Si": [[5.33, 4.51, 2.578], [3.956, 8.031, 2.096], [3.865, 4.894, 10.438], [6.637, 7.452, 2.717], [3.704, 2.153, 9.28], [10.005, 1.526, 8.772], [8.866, 2.223, 5.284], [6.016, 2.457, 6.095], [8.416, 5.591, 9.732]]}}, "run_times": ["melt and quench on the learned potential PET-MAD-S 1.6, 4 runs (99 to 102 atoms): 4,210 to 7,754 s each on 4 vCPUs (AMD EPYC, Intel Xeon).", "r²SCAN+rVV10 relaxation in VASP, 6 runs (99 to 102 atoms): 311 to 1,944 s each on 16 vCPUs (AMD EPYC, Intel Xeon).", "r²SCAN response to a field in VASP, 4 runs (99 to 102 atoms): 719 to 2,258 s each on 16 vCPUs (AMD EPYC, Intel Xeon).", "r²SCAN+rVV10 force constants in VASP, 4 runs (99 to 102 atoms): 598 to 860 s each on 16 vCPUs (AMD EPYC, Intel Xeon).", "r²SCAN+rVV10 elastic constants in VASP, 5 runs (99 to 102 atoms): 877 to 1,392 s each on 16 vCPUs (AMD EPYC, Intel Xeon).", "HSE06 levels in VASP, 4 runs (99 to 102 atoms): 152 to 245 s each on 16 vCPUs (AMD EPYC, Intel Xeon).", "r²SCAN optical spectrum in VASP, 4 runs (99 to 102 atoms): 516 to 1,072 s each on 16 vCPUs (AMD EPYC, Intel Xeon).", "melt and quench on the learned potential PET-MAD-S 1.6 (with VASP's single points, to correct its pressure), 2 runs (99 atoms): 3,587 to 3,646 s each on 4 vCPUs (Intel Xeon).", "r²SCAN+rVV10 elastic constants in VASP, with no result: 1,846 s on 16 vCPUs (AMD EPYC)."]}